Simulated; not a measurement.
{"material": "amorphous SiO₂/largely crystalline HfO₂ with an oxide layer of 75% Be and 25% In", "family": "dipole layers between amorphous silica and largely crystalline hafnia", "design": {"dopant": "In", "codopant": "Be", "share": 75}, "added_cations_1e14_per_cm2": {"Be": 5.44, "In": 1.81}, "method": "Learned potentials made this structure. NEP89 quenched the two films, and PET-MAD relaxed them, and then, with every mass set to 25 u, melted the middle of the stack at 5000 K, held it at 3200 K for 4.5 ps, cooled it to 1400 K in 9 ps and then to 100 K, and relaxed it. r²SCAN at 500 eV (PAW, Γ point, dipole correction) then relaxed it for up to 12 steps, towards 0.12 eV/Å. Atoms tagged 0 stayed where the potentials put them, and those tagged 2 moved as one body. The undoped stacks' and crystalline oxides' values were calculated beforehand in the DFT code, with the same PAW files. A threshold shift is the vacuum step of a blank, which is the same stack with a layer of HfO₂, less this stack's.", "check_against_measurements": "This method missed its check: for six elements, differences between mean shifts were 0.32 V off, where 0.25 was allowed and predicting no change gives 0.44. That supports a large change's direction, and not its size. The other quantities are unchecked. No measured shift was compared for Be. No measured shift was compared for In.", "limits": "There is no silicon channel, gate metal or fixed charge, and the layer was put at the interface by hand. The potentials have no explicit long-range electrostatics. PET-MAD's energies favour large dipoles more than r²SCAN's do, so it probably exaggerates differences between layers. The slab's free faces can set its gap. The melt's height is fixed by an assumed volume for each oxide, which the added thickness mostly repeats.", "note": "This is one small glass. Its step scatters from glass to glass by 0.6 to 1.2 V, depending on the layer, so only the mean of many is a prediction. A state's shares are as the DFT code divides it among the atoms, and another division would give other shares.", "zero_of_the_shifts": "The blank only adds HfO₂ to HfO₂, which should shift nothing, yet its vacuum step lies 0.26 ± 0.05 V from that of the stack with no layer, for an unknown cause. So the zero of these shifts is unsure by about that much, and those from the blank were mostly more negative than the measured ones.", "threshold_shift_of_all_cells_V": {"mean": 0.143, "standard_error": 0.076, "cells": 128, "mean_from_the_stack_with_no_layer": 0.407}, "r2SCAN": {"vacuum_step_hafnia_less_silica_eV": -1.288, "slab_gap_eV": 3.542, "highest_filled_state_shares": {"O": 0.95, "Si": 0.0, "Hf": 0.05, "Be": 0.0, "In": 0.0}, "lowest_empty_state_shares": {"O": 0.5, "Si": 0.01, "Hf": 0.13, "Be": 0.02, "In": 0.33}, "threshold_shift_V": -0.14, "largest_force_left_eV_per_angstrom": 0.114, "dopants": {"Be": {"effective_coordination_number": 3.49, "oxygen_bond_angstrom": 1.613, "share_of_its_oxygens_on_Si": 0.26, "share_of_its_oxygens_on_Hf": 0.74}, "In": {"effective_coordination_number": 4.17, "oxygen_bond_angstrom": 2.108, "share_of_its_oxygens_on_Si": 0.25, "share_of_its_oxygens_on_Hf": 0.62}}, "Si_O_Si_bridges": 44, "oxygens_on_one_Si": 8, "O_O_bonds": 0}, "structure_from_the_learned_potentials": {"cell_angstrom": [10.5, 10.5, 28.0], "elements": "O Si Si Si O O O Si O O O Si Si O Si O Si Si Si O Si O O Si O O O Si Si O O O O O Si O O Si O O Si O O O O Si O O Si O O O O Si O Si O O O Si Si O O Si O O O O O O O O O O O O O O O Hf O O O Hf O O O Hf O O Hf O Hf O O O O Hf O O O Hf O O Hf O O Hf Hf Hf O O O Hf O Hf O O O O O Hf Hf Hf Hf O O O Hf Hf O O Hf O O O Hf Hf Hf O Hf O O O Be O O In Be O Be O O O Be O O Be In Be O", "tags": "00111100000110111001000110100110001110100111110011010100111110001101111012212111111212121221211121122221122121122121221212122111122212221121222111111111111111111", "positions_angstrom": [[3.377, 3.662, 5.893], [4.443, 4.417, 6.877], [7.118, 6.438, 9.068], [1.703, 0.046, 12.806], [8.112, 6.374, 12.358], [1.479, 7.177, 12.268], [4.053, 10.207, 8.342], [3.452, 9.07, 7.339], [10.32, 10.194, 5.707], [0.429, 7.787, 6.99], [9.6, 4.135, 7.205], [5.334, 8.435, 11.801], [4.81, 0.202, 9.719], [0.727, 4.237, 5.25], [4.702, 5.433, 11.946], [5.106, 8.376, 13.389], [0.631, 8.192, 11.335], [1.226, 7.245, 8.339], [0.24, 4.218, 8.323], [3.344, 5.395, 12.84], [5.361, 7.169, 6.822], [0.87, 9.965, 8.162], [9.397, 2.346, 5.216], [8.181, 7.709, 11.444], [0.64, 1.457, 9.957], [4.699, 8.564, 6.435], [7.76, 2.494, 9.531], [9.644, 3.925, 5.618], [10.428, 0.563, 8.837], [1.121, 9.704, 11.561], [9.005, 0.039, 9.41], [4.219, 6.012, 6.754], [7.773, 5.666, 7.849], [6.551, 6.678, 5.83], [1.242, 2.333, 11.178], [4.238, 1.729, 9.943], [9.798, 4.119, 9.69], [0.819, 9.331, 6.662], [8.252, 1.111, 11.67], [2.749, 7.837, 8.177], [1.814, 3.294, 6.096], [8.127, 7.403, 9.849], [2.201, 1.437, 12.131], [2.951, 9.777, 13.38], [5.951, 5.028, 12.906], [2.073, 6.245, 13.447], [6.019, 4.172, 6.485], [0.948, 5.666, 8.435], [7.841, 0.946, 10.133], [6.425, 0.304, 9.653], [9.992, 1.498, 7.584], [9.598, 8.314, 11.821], [1.41, 1.772, 5.686], [3.782, 3.296, 9.859], [2.364, 9.515, 6.211], [7.235, 5.285, 6.34], [4.967, 6.904, 11.262], [2.222, 3.405, 10.407], [0.711, 7.776, 9.788], [8.228, 3.892, 10.162], [7.561, 4.963, 12.854], [4.112, 3.984, 8.402], [5.928, 7.349, 8.349], [10.37, 1.303, 6.002], [7.096, 5.085, 10.039], [0.043, 2.802, 12.201], [1.483, 3.366, 7.694], [6.938, 8.691, 11.689], [4.562, 9.577, 10.907], [8.177, 3.76, 11.848], [4.606, 4.239, 10.875], [8.346, 4.826, 5.223], [8.828, 1.218, 19.021], [3.432, 5.357, 20.966], [10.431, 0.106, 20.963], [1.96, 2.486, 14.862], [6.93, 7.884, 20.776], [8.776, 6.503, 19.084], [5.074, 4.153, 18.512], [3.352, 7.696, 18.53], [5.054, 6.721, 19.004], [1.749, 1.532, 19.118], [6.898, 1.851, 17.053], [10.432, 3.883, 22.352], [1.501, 8.859, 18.13], [8.68, 2.589, 22.723], [1.534, 3.969, 18.312], [1.681, 1.22, 21.246], [3.932, 9.717, 18.191], [5.18, 7.842, 22.732], [3.432, 3.882, 22.349], [6.909, 9.946, 18.041], [5.183, 1.219, 21.246], [5.735, 2.579, 14.654], [9.688, 3.58, 16.446], [7.012, 4.37, 16.91], [3.43, 2.63, 20.763], [7.482, 2.891, 15.356], [5.261, 1.611, 19.157], [1.685, 5.029, 22.783], [3.431, 0.104, 20.96], [8.681, 6.475, 21.263], [1.68, 2.589, 22.717], [0.591, 1.223, 16.796], [8.81, 5.368, 17.397], [8.682, 10.286, 22.78], [10.432, 5.359, 20.971], [5.302, 0.474, 17.392], [10.43, 9.139, 22.359], [2.114, 0.143, 17.662], [0.105, 6.257, 17.263], [5.181, 2.588, 22.718], [10.424, 2.634, 20.765], [7.529, 8.949, 16.377], [5.182, 5.028, 22.782], [10.349, 7.754, 18.675], [10.422, 7.886, 20.777], [8.679, 7.843, 22.738], [2.68, 10.425, 15.781], [6.93, 2.632, 20.764], [4.472, 7.545, 16.494], [8.681, 1.222, 21.249], [6.826, 3.026, 18.68], [5.184, 6.471, 21.26], [6.933, 3.881, 22.351], [8.753, 3.83, 18.763], [8.645, 9.908, 15.147], [2.786, 6.107, 17.302], [3.94, 8.931, 14.85], [3.431, 9.137, 22.355], [6.933, 5.357, 20.968], [1.682, 10.284, 22.777], [10.391, 2.554, 18.271], [5.18, 10.284, 22.778], [1.679, 7.843, 22.73], [8.683, 5.03, 22.784], [5.55, 5.868, 17.208], [3.347, 3.098, 18.757], [6.932, 9.137, 22.358], [1.625, 6.613, 19.245], [1.682, 6.472, 21.26], [6.932, 0.104, 20.963], [3.429, 7.882, 20.775], [5.683, 9.816, 15.758], [1.485, 1.004, 15.296], [4.394, 5.059, 15.723], [9.155, 9.146, 17.854], [0.151, 3.48, 14.407], [8.354, 10.338, 18.493], [8.964, 1.959, 14.134], [3.396, 6.346, 15.895], [2.741, 7.155, 14.67], [0.595, 0.347, 14.039], [7.371, 6.898, 16.685], [9.507, 0.417, 14.399], [0.992, 5.288, 14.106], [3.697, 1.966, 17.129], [8.98, 2.233, 12.41], [3.851, 3.142, 15.159], [1.48, 5.577, 17.944], [8.137, 4.534, 14.299]]}, "structure_after_r2SCAN": {"cell_angstrom": [10.5, 10.5, 28.0], "elements": "O Si Si Si O O O Si O O O Si Si O Si O Si Si Si O Si O O Si O O O Si Si O O O O O Si O O Si O O Si O O O O Si O O Si O O O O Si O Si O O O Si Si O O Si O O O O O O O O O O O O O O O Hf O O O Hf O O O Hf O O Hf O Hf O O O O Hf O O O Hf O O Hf O O Hf Hf Hf O O O Hf O Hf O O O O O Hf Hf Hf Hf O O O Hf Hf O O Hf O O O Hf Hf Hf O Hf O O O Be O O In Be O Be O O O Be O O Be In Be O", "tags": "00111100000110111001000110100110001110100111110011010100111110001101111012212111111212121221211121122221122121122121221212122111122212221121222111111111111111111", "positions_angstrom": [[3.377, 3.662, 5.893], [4.443, 4.417, 6.877], [7.132, 6.464, 9.054], [1.813, 0.089, 12.703], [8.214, 6.453, 12.296], [1.482, 7.25, 12.256], [4.053, 10.207, 8.342], [3.452, 9.07, 7.339], [10.32, 10.194, 5.707], [0.429, 7.787, 6.99], [9.6, 4.135, 7.205], [5.379, 8.443, 11.699], [4.819, 0.229, 9.692], [0.727, 4.237, 5.25], [4.767, 5.486, 11.865], [5.144, 8.323, 13.278], [0.666, 8.254, 11.297], [1.226, 7.245, 8.339], [0.24, 4.218, 8.323], [3.408, 5.506, 12.747], [5.361, 7.169, 6.822], [0.87, 9.965, 8.162], [9.397, 2.346, 5.216], [8.242, 7.782, 11.371], [0.649, 1.491, 9.922], [4.699, 8.564, 6.435], [7.749, 2.535, 9.504], [9.644, 3.925, 5.618], [10.428, 0.563, 8.837], [1.226, 9.746, 11.461], [9.003, 0.056, 9.41], [4.219, 6.012, 6.754], [7.773, 5.666, 7.849], [6.551, 6.678, 5.83], [1.27, 2.379, 11.12], [4.24, 1.744, 9.924], [9.802, 4.126, 9.685], [0.819, 9.331, 6.662], [8.278, 1.173, 11.639], [2.749, 7.837, 8.177], [1.814, 3.294, 6.096], [8.181, 7.426, 9.789], [2.263, 1.494, 12.039], [3.088, 9.857, 13.265], [6.024, 5.133, 12.829], [2.14, 6.321, 13.397], [6.019, 4.172, 6.485], [0.948, 5.666, 8.435], [7.844, 0.991, 10.11], [6.432, 0.346, 9.627], [9.992, 1.498, 7.584], [9.632, 8.446, 11.755], [1.41, 1.772, 5.686], [3.801, 3.31, 9.85], [2.364, 9.515, 6.211], [7.235, 5.285, 6.34], [5.036, 6.924, 11.116], [2.238, 3.453, 10.357], [0.703, 7.777, 9.774], [8.229, 3.927, 10.138], [7.632, 5.052, 12.794], [4.112, 3.984, 8.402], [5.928, 7.349, 8.349], [10.37, 1.303, 6.002], [7.105, 5.129, 10.043], [0.087, 2.859, 12.142], [1.483, 3.366, 7.694], [6.977, 8.736, 11.599], [4.584, 9.594, 10.859], [8.218, 3.814, 11.819], [4.64, 4.227, 10.876], [8.346, 4.826, 5.223], [8.997, 1.276, 18.848], [3.591, 5.44, 20.799], [10.59, 0.189, 20.796], [2.07, 2.516, 14.72], [7.089, 7.967, 20.608], [8.93, 6.579, 18.916], [5.221, 4.235, 18.379], [3.503, 7.781, 18.382], [5.207, 6.81, 18.848], [1.912, 1.627, 18.963], [7.059, 1.923, 16.914], [10.591, 3.966, 22.184], [1.656, 8.959, 18.044], [8.839, 2.672, 22.556], [1.67, 4.048, 18.158], [1.84, 1.302, 21.078], [4.088, 9.793, 18.031], [5.339, 7.924, 22.564], [3.591, 3.964, 22.181], [7.074, 10.038, 17.861], [5.342, 1.302, 21.078], [5.83, 2.64, 14.542], [9.833, 3.646, 16.317], [7.146, 4.436, 16.783], [3.589, 2.713, 20.595], [7.574, 2.952, 15.226], [5.404, 1.693, 18.988], [1.844, 5.112, 22.615], [3.59, 0.186, 20.792], [8.84, 6.558, 21.096], [1.839, 2.672, 22.549], [0.724, 1.272, 16.65], [8.959, 5.442, 17.231], [8.84, 10.369, 22.612], [10.591, 5.442, 20.803], [5.462, 0.548, 17.228], [10.589, 9.222, 22.191], [2.262, 0.224, 17.531], [0.263, 6.331, 17.105], [5.34, 2.671, 22.55], [10.583, 2.717, 20.597], [7.665, 8.989, 16.215], [5.341, 5.111, 22.614], [10.505, 7.824, 18.508], [10.581, 7.969, 20.609], [8.838, 7.926, 22.57], [2.789, 10.481, 15.646], [7.089, 2.715, 20.596], [4.604, 7.606, 16.355], [8.84, 1.305, 21.081], [6.979, 3.108, 18.532], [5.342, 6.554, 21.092], [7.092, 3.964, 22.184], [8.898, 3.908, 18.614], [8.752, 9.933, 14.962], [2.966, 6.142, 17.186], [4.051, 8.988, 14.746], [3.59, 9.22, 22.187], [7.092, 5.44, 20.8], [1.841, 10.367, 22.609], [10.534, 2.635, 18.113], [5.339, 10.367, 22.61], [1.838, 7.926, 22.562], [8.842, 5.113, 22.616], [5.679, 5.929, 17.061], [3.491, 3.191, 18.595], [7.09, 9.22, 22.19], [1.767, 6.688, 19.081], [1.84, 6.555, 21.092], [7.091, 0.187, 20.796], [3.588, 7.965, 20.607], [5.806, 9.866, 15.602], [1.597, 1.053, 15.175], [4.524, 5.126, 15.561], [9.305, 9.201, 17.669], [0.266, 3.512, 14.316], [8.525, 10.414, 18.284], [9.064, 2.008, 14.052], [3.532, 6.404, 15.769], [2.816, 7.232, 14.601], [0.7, 0.376, 13.928], [7.507, 6.95, 16.518], [9.619, 0.466, 14.268], [1.096, 5.325, 14.054], [3.844, 2.05, 16.97], [9.034, 2.29, 12.359], [3.94, 3.214, 15.012], [1.63, 5.649, 17.794], [8.209, 4.635, 14.24]]}, "run_times": ["melt and quench of 2 cells with the learned potential PET-MAD, 64 runs (161 atoms): 4,097 to 6,039 s each on 4 vCPUs (AMD EPYC).", "r²SCAN relaxation, 128 runs (161 atoms): 120 to 942 s each on 16 vCPUs (AMD EPYC, Intel Xeon).", "HSE06 single point, 4 runs (161 atoms): 430 to 622 s each on 16 vCPUs (AMD EPYC)."]}